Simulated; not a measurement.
{"formula": "SrBi2Nb2O9", "space_group": "Cmc2_1", "property": "the optical frequencies, with the atoms that move in each", "method": {"name": "lattice dynamics at Γ, starting from the crystal as relaxed in LAK", "program": "VASP 6.6.1", "run_in": "LAK", "as_run": ["VASP calculated the vibrations at Γ from displacements in LAK, for the relaxed crystal."], "in_general": "The harmonic frequencies at the zone centre of the primitive cell are calculated in the ground state's own method and magnetic order, for a metal or an insulator. They leave out the longitudinal shift, anharmonicity and the rest of the zone, so they can't show that a crystal is stable. Against 15 or more crystals' measurements, r²SCAN's and HSE06's highest frequency was typically 2 or 3% off, more if soft. Our DFT code gives the force constants, or VASP the forces on displaced atoms, from which our own scripts take them. The scripts impose the crystal's symmetry and the acoustic sum rule, and find the modes."}, "notes": ["VASP calculated the vibrations at Γ from displacements in LAK, for the relaxed crystal."], "structure": {"cell": {"a": 25.197, "b": 5.637, "c": 5.694}, "sites": [["Sr", "4a", 0, 0.2487, 0], ["Bi", "8b", 0.1997, 0.2228, 0.0816], ["Nb", "8b", 0.083, 0.2523, 0.498], ["O", "4a", 0, 0.2975, 0.4512], ["O", "8b", 0.0673, 0.025, 0.7322], ["O", "8b", 0.0843, 0.4734, 0.1864], ["O", "8b", 0.1555, 0.189, 0.4516], ["O", "8b", 0.2506, 0.4776, 0.2782]], "relaxed_in": "LAK", "starting_structure": "a calculated one from the Materials Project"}, "values": {"lowest_optical_vibration_at_Γ_in_cm⁻¹": 35, "highest_vibration_at_Γ_without_the_longitudinal_shift_in_cm⁻¹": 868}, "notes_on_the_results": {"notes": ["Optical vibrations at Γ in cm⁻¹, each with the element that has the largest share of its kinetic energy: 35 (86% Bi), 37 (55% Bi), 44 (46% Bi), 49 (63% Bi), 73 (64% Bi), 74 (80% Bi), 85 (94% Bi), 87 (98% Bi), 93 (61% O), 100 (77% Bi), 103 (62% O), 110 (51% Nb), 124 (61% Bi), 131 (31% Nb), 136 (53% Bi), 139 (73% Sr), 139 (72% O), 139 (73% O), 143 (85% Sr), 145 (54% Nb), 148 (84% Bi), 152 (73% O), 157 (61% Sr), 164 (66% Sr), 168 (38% Sr), 182 (52% Sr), 182 (45% O), 200 (53% O), 203 (67% O), 212 (79% O), 225 (92% O), 229 (82% O), 230 (56% O), 232 (65% O), 238 (97% O), 244 (82% O), 249 (51% Nb), 263 (64% O), 269 (64% O), 269 (73% O), 277 (94% O), 281 (65% O), 290 (72% O), 291 (87% O), 294 (79% O), 296 (50% Nb), 305 (78% O), 305 (94% O), 319 (96% O), 323 (90% O), 330 (77% O), 339 (97% O), 356 (99% O), 356 (52% O), 365 (98% O), 406 (98% O), 407 (90% O), 411 (99% O), 421 (100% O), 423 (95% O), 428 (96% O), 436 (99% O), 437 (86% O), 437 (87% O), 450 (97% O), 478 (99% O), 501 (96% O), 534 (97% O), 547 (95% O), 556 (98% O), 587 (96% O), 610 (95% O), 615 (83% O), 618 (92% O), 625 (88% O), 650 (82% O), 659 (82% O), 729 (97% O), 776 (87% O), 868 (98% O), 868 (98% O). In a polar crystal these are the transverse frequencies.", "Each element's frequency in cm⁻¹, if one of its atoms moved in every primitive cell, all in step, with the other atoms held, as a root mean square over sites and directions: Sr 157, Bi 120, Nb 293 and O 427. The root mean square of all the frequencies at Γ, with the three acoustic ones as zero, is 365 cm⁻¹."]}, "run_times": {"this_calculation": ["VASP, LAK forces in one displaced cell for Γ phonons, 44 runs (28 atoms, 20 k-points): 4.0 to 14 min each on 16 vCPUs, summing to 4.3 h."]}}